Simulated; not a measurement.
{"film": "amorphous In–Si–Zn oxide (In:Si:Zn = 3:1:2)", "defect": "a proton", "series": "Protons in whole cells of amorphous oxides, from film to film", "method": "Plane-wave PAW DFT in our DFT code, at the one k-point (¼, ¼, ¼) and at the film's own fixed lattice. r²SCAN found the structures, with the middle of a smooth cutoff at 330 eV in the searches and then at 540 eV. HSE06, DD-PBE0 and HISS are single points at those structures, at 510 eV. DD-PBE0 has 1/ε∞ = 0.282 of exact exchange, by the film's calculated ε∞, and HISS is a double range-separated hybrid. An even number of electrons was relaxed without spin, and then tested for a lower magnetic state in r²SCAN, but not in the hybrids. \"HSE06, relaxed\" has each structure converged again in HSE06. The search alone was at the k-point (½, ½, ½). A site is named by the metals about its O in the perfect film. The proton was relaxed from three starts on every O, and from more on the lower ones, with no anneal of the film. The hydride was relaxed in holes throughout the cell, and again about the lowest. A minimum or a hop wasn't kept if its atoms that move over 0.5 Å are 20 or more, and form a chain across the cell, and so join their own images. A glass can relax for good when it's disturbed. So at low or limiting minima the defect was undone and the film relaxed, and any gain of over 0.05 eV was added back there, and at each minimum that is nearer to that film than to the first. That test can miss a gain, so a low site may still owe some of its depth to one. It can also find a gain that a form hadn't taken, which puts that form too high. At −1, H was also searched throughout the cell as a hydroxyl beside two electrons that metals trap, mostly by drawing two metals together as the O between them made way, or by making room for a lone pair on any Sn, Sb or Ge. That search was at (¼, ¼, ¼), and passed over any form whose undoing left the glass itself lower. Each such form has its own correction for images. It had no hops, so how fast it arises is unknown. Hops between those minima were then tried in rounds, the likeliest to carry the flow first, by nudged elastic bands or from guessed saddles, and each saddle was converged and relaxed down both sides. It gets the lesser of their gains, and lies no lower than either. A converged elastic band also joins its own ends, at its top, and a low one that failed to was run longer, with twice the images. A band can step over a narrow saddle or a gain, or pass through a minimum or a hop that spans the cell, and so may join its ends too low. The search paired only minima whose O lie within 3.5 Å in the perfect film, and tried at most two hops between two O. But the film can shift two O together, so a last stage also allowed pairs whose O lie further apart, and any hop that was guessed to be low. It tried those that were likely to lower the way across, in up to six rounds. The long-range barrier is the top of the lowest way that was found from a site to its own periodic image, over the cell's lowest site, without the zero-point energy. The diffusivity D is that of one defect in equilibrium on the whole periodic network, as the mean of three axes. The search aims at the lowest way in any direction, so D is often that of one channel, which repeats from cell to cell. Rates are from harmonic transition-state theory with quantum modes and no thermal expansion, times Skodje and Truhlar's tunnelling factor for a parabolic barrier. A prefactor is one saddle's rate divided by exp(−barrier/kT), so it includes the zero-point energy, which the barrier leaves out. Every method's rate has r²SCAN's prefactor, in which any other mode within 15 cm⁻¹ of zero counts as 15. The modes are the whole cell's, at the search's settings. A site's share of the time includes its vibrations' free energy, and a rate from the lowest site counts only for that site's share. Only the sites and saddles that matter most were converged at 540 eV, and have their own hybrids and modes. The rest keep the search's energies, moved as those moved on average, though a hybrid can reorder them by a few tenths of an eV. A step's free energy is never taken as lower than that of either end. Where unconverged minima more than halved D in that way, the weightiest were converged too. A missed hop would make D too low, and a missed deeper site too high. A real film also has rarer and deeper sites than one cell, and other defects that trap, so fewer defects should move more slowly there. A formation energy has the Fermi level at the same method's conduction edge, with the atoms at rest, counts O from ½O₂ and H from ½H₂, and has Kumagai and Oba's correction for a charge's images, as the mean over the cell's converged structures at that charge. The level is the Fermi level at which the lowest forms that were found at the two charges tie, wherever they lie in the cell. It's counted from that edge, so one in the gap is negative. D at the edge is for the Fermi level at the conduction edge, if the proton freely becomes the cell's lowest hydride or, where that was searched, its lowest hydroxyl beside two trapped electrons, which are assumed not to move. It counts H's own three modes in each. A hydride can in fact hop, which may raise it by several decades where the (+1/−1) level is in the gap, while a lower form at −1 would lower it. A metal counts as bonded to O and to H within 2.65 and 2.45 Å for In, 2.15 and 1.95 Å for Si and 2.5 and 2.25 Å for Zn. A bond to O is broken or made if it passes that by 0.15 Å on both sides.", "film's_making": "The film is modelled by 6 cubic and periodic cells of 145 atoms, with no surface and no hydrogen of their own. They're fully oxidised (In at +3, Si at +4, Zn at +2), so no cation dopes them, and they have no carriers. A learned potential cooled each from a melt, at 30 K/ps from 1,900 to 700 K, at no pressure. Its cations began mixed at random, and cells so small can't show whether they would separate. r²SCAN relaxed the cells to zero pressure, though a cube keeps a shear stress, mostly of 1 to 2 GPa, and aged them: it put a vacancy (neutral, and +2) or a proton at each O, or a hydride beside each metal atom, relaxed, undid that and relaxed again, and kept forms that were over 0.04 eV lower with no O–O or metal–metal bond. A wider search can still find lower ones. A sputtered or ALD film isn't made so, and its structure may differ.", "known_errors": "The following tests are of the same methods in amorphous In–Ga–Zn oxides, and not in this film. In six cells of different compositions, r²SCAN's search went on with more starts at every O and about 70% more hops, but within its limits on which minima it pairs. That moved the barrier by at most 0.04 eV (3%), and D at 300 °C by at most 0.4 of a decade. An anneal by a learned potential, of 32 ps at up to 900 K, then led to a deeper site in two, by 0.12 and 0.18 eV (9 and 15% of the barrier, and about a decade in D), or in all six, by up to 0.5, if changes that span the cell count. In 14 cells the lowest site and the two weightiest saddles were converged again in a cell eight times as large, in r²SCAN at the lower cutoff and with no new search. The heights of 27 saddles moved by 0.12 eV (root mean square; 9% of the mean barrier), and by up to 0.3, while 1 didn't converge. None of those cells was of lowered density. Some of a site's depth in a hybrid may be a gain of the film's that r²SCAN lacks. The remaining tests were of single hops in such films. At the full cutoff and with opposite finite differences, 12 hops' r²SCAN prefactors moved by 0.08 of a decade (root mean square; 20%), but the harmonic approximation itself wasn't tested. At the same structures, 31 r²SCAN barriers differed in VASP by 0.05 eV (root mean square; 6%). Against the RPA at the same structures, 36 barriers of defects with H were on average 12% lower in r²SCAN, and 7 to 8% in HSE06 and DD-PBE0, while HISS's scattered by 12%. For 24 of bare vacancies, the root mean square difference was 5% in HSE06 and DD-PBE0, 10% in r²SCAN and 14% in HISS.", "lab_check": "Nothing that this method gives for defects in this film has been checked against measurements. Against six measured amorphous oxides with Sn or Mg, HSE06's gaps were on average 31% too narrow, and HISS's and DD-PBE0's 12 and 15% off (root mean squares). What follows is of the same method in oxides of In, Ga and Zn alone. For H⁺ in crystalline In₂O₃, HSE06's diffusivity at 450 °C was 6 times the measured one, within our bar of 30 times, but its activation energy was 44% (0.21 eV) too high, which misses our bar of 25%. In amorphous InGaZnO₄, HSE06's diffusivity (a geometric mean of eight cells) was off from four measured ones by a factor of 12 (from the logarithms' root mean square), within the bar of 30, being about 12 times too low at 100 °C and 19 times too high at 400. Its activation energy was 54% (0.44 eV) over the slope through those four, which misses the bar of 25%, and the other methods' were 46 to 68% over. The search was widened after the first comparison, in which HSE06 had a factor of 14 and 61%. The four are from one study, by way of a later paper's figure, of films rich in H whose ratio we took to be 1:1:1, and don't lie on one line: deuterium's slope up to 200 °C is 0.89 eV, and H's from 300 °C is 1.29. In crystalline ZnO, where we set no bar as measured slopes disagree, HSE06's diffusivity at 300 °C was about 85 times two measured ones, which traps may lower. Models of films' anneals and transistors' drift that were built on like calculations have missed their tests against measurements.", "cell": {"name": "cell 2", "atoms": "In30 Si10 Zn20 O85", "side_Å": 12.33, "film's_density_g/cm³": 5.81, "defects_per_cm³": "5e+20"}, "search": "387 relaxations and 368 tried hops (8 of them in the last stage) gave 355 minima and 292 saddles that were kept. Of those, 6 sites and 21 tops were converged at 540 eV and kept, which in r²SCAN at 300 °C have 97% of the defect's time and 82% of the resistance. The main ones are given.", "lowest_sites": [{"site": "O 110 (InZn2)", "hydrogen": [{"nearest_O_Å": 0.982, "next_O_Å": 1.76, "between_those_O_Å": 2.65, "nearest_O's_metals": "Zn at 1.95 Å (4 O), In at 2.17 Å (5 O), Zn at 2.18 Å (5 O)", "Bader_charge_e": 0.62}], "film's_change": {"furthest_move": "Zn by 0.31 Å"}, "over_the_lowest_eV": {"r²SCAN": 0.0, "HSE06": 0.0, "DD-PBE0": 0.0, "HISS": 0.09, "HSE06, relaxed": 0.0}, "share_of_the_defect's_time_in_r²SCAN": {"100 °C": "57%", "400 °C": "25%"}}, {"site": "O 110 (InZn2)", "hydrogen": [{"nearest_O_Å": 0.995, "next_O_Å": 1.6, "between_those_O_Å": 2.57, "nearest_O's_metals": "Zn at 1.96 Å (4 O), In at 2.19 Å (5 O), Zn at 2.21 Å (5 O)", "Bader_charge_e": 0.61}], "film's_change": {"furthest_move": "Zn by 1.19 Å", "move_over_0.5_Å": "3 Zn", "bonds_broken": "1 In–O and 4 Zn–O", "bonds_made": "3 Zn–O"}, "over_the_lowest_eV": {"r²SCAN": 0.02, "HSE06": 0.02, "DD-PBE0": 0.01, "HISS": 0.05, "HSE06, relaxed": 0.03}, "share_of_the_defect's_time_in_r²SCAN": {"100 °C": "22%", "400 °C": "14%"}}, {"site": "O 110 (InZn2)", "hydrogen": [{"nearest_O_Å": 0.983, "next_O_Å": 1.74, "between_those_O_Å": 2.67, "nearest_O's_metals": "Zn at 1.95 Å (4 O), Zn at 2.18 Å (5 O), In at 2.27 Å (6 O)", "Bader_charge_e": 0.61}], "film's_change": {"furthest_move": "Zn by 1.12 Å", "move_over_0.5_Å": "1 Zn, 5 O and 1 In", "bonds_broken": "2 In–O and 3 Zn–O", "bonds_made": "2 In–O and 3 Zn–O"}, "over_the_lowest_eV": {"r²SCAN": 0.11, "HSE06": 0.04, "DD-PBE0": 0.01, "HISS": 0.0, "HSE06, relaxed": 0.03}, "share_of_the_defect's_time_in_r²SCAN": {"100 °C": "1%", "400 °C": "4%"}}, {"site": "O 110 (InZn2)", "hydrogen": [{"nearest_O_Å": 0.993, "next_O_Å": 1.65, "between_those_O_Å": 2.61, "nearest_O's_metals": "Zn at 1.95 Å (4 O), Zn at 2.18 Å (5 O), In at 2.19 Å (5 O)", "Bader_charge_e": 0.61}], "film's_change": {"furthest_move": "Zn by 1.12 Å", "move_over_0.5_Å": "2 Zn and 2 O", "bonds_broken": "1 In–O and 2 Zn–O", "bonds_made": "1 In–O and 4 Zn–O"}, "over_the_lowest_eV": {"r²SCAN": 0.13, "HSE06": 0.19, "DD-PBE0": 0.22, "HISS": 0.44, "HSE06, relaxed": 0.19}, "share_of_the_defect's_time_in_r²SCAN": {"100 °C": "17%", "400 °C": "39%"}}], "lowest_way_across_in_r²SCAN": {"steps": 14, "sites": "O 89 (In2Zn), O 90 (InZn2), O 140 (InZn3), O 104 (In3Zn), O 75 (InZn3), O 89 (In2Zn)"}, "limiting_steps": [{"step": "the proton turns on its O", "top": "a saddle", "sites": ["In2Zn"], "H_moves_Å": 2.57, "film's_change": {"furthest_move": "Zn by 0.78 Å", "move_over_0.5_Å": "1 Zn and 1 O", "bonds_broken": "1 Zn–O", "bonds_made": "1 Zn–O"}, "hydrogen": [{"nearest_O_Å": 0.972, "next_O_Å": 2.02, "between_those_O_Å": 2.96, "nearest_O's_metals": "Zn at 2.08 Å (4 O), In at 2.19 Å (5 O), In at 2.32 Å (6 O)", "Bader_charge_e": 0.6}], "atoms_within_3.5_Å_of_the_moving_H_xyz": "H 0.00 0.00 0.00; O -0.22 -0.92 0.23; O 0.67 1.90 0.18; Zn 1.84 -1.02 0.44; O -1.82 1.39 -0.73; Si -0.94 2.19 0.36; In -2.40 -0.22 0.64; O 2.31 -0.04 -1.19; O -1.39 1.41 1.70; O 2.10 -0.07 2.08; In -0.58 -2.85 1.19; Zn 1.29 -0.74 -2.78; O -2.82 -1.05 -1.33; O -0.32 0.05 -3.33; In 2.29 2.21 -1.19; In -2.26 0.53 -2.59; O 1.50 -2.98 1.05", "imaginary_wavenumber_cm⁻¹": 364, "over_the_lowest_site_eV": {"r²SCAN": 1.35, "HSE06": 1.42, "DD-PBE0": 1.44, "HISS": 1.6, "HSE06, relaxed": 1.42}, "prefactor_from_r²SCAN's_lowest_site_THz": {"100 °C": 550.0, "200 °C": 460.0, "300 °C": 420.0, "400 °C": 400.0}, "share_of_the_network's_resistance_in_r²SCAN": {"100 °C": "66%", "400 °C": "17%"}, "sets_the_barrier_in": ["r²SCAN", "HSE06", "DD-PBE0", "HISS"]}, {"step": "the proton moves to another O", "top": "a saddle", "sites": ["InZn3", "In3Zn"], "H_moves_Å": 2.51, "film's_change": {"furthest_move": "O by 0.72 Å", "move_over_0.5_Å": "1 O and 1 Zn", "bonds_broken": "1 Zn–O", "bonds_made": "1 Zn–O"}, "hydrogen": [{"nearest_O_Å": 1.206, "next_O_Å": 1.25, "between_those_O_Å": 2.38, "nearest_O's_metals": "Zn at 1.92 Å (4 O), Zn at 1.95 Å (4 O), In at 2.21 Å (6 O)", "Bader_charge_e": 0.6}], "atoms_within_3.5_Å_of_the_moving_H_xyz": "H 0.00 0.00 0.00; O 0.36 -1.15 0.08; O -0.85 0.86 -0.28; In -1.82 -0.98 0.32; Zn 1.54 -0.65 -1.39; O -1.23 -0.15 2.21; O 2.57 0.80 -0.32; O 0.35 -0.14 -2.80; In -1.10 2.43 1.02; In -1.60 0.58 -2.48; Zn 1.24 -2.58 1.00; O -2.07 -1.48 -1.75; Si -0.30 0.56 3.33; In 2.89 0.65 1.70; O 1.33 0.28 3.20", "imaginary_wavenumber_cm⁻¹": 1019, "over_the_lowest_site_eV": {"r²SCAN": 1.32, "HSE06": 1.4, "DD-PBE0": 1.41, "HISS": 1.49, "HSE06, relaxed": 1.42}, "prefactor_from_r²SCAN's_lowest_site_THz": {"100 °C": 430.0, "200 °C": 170.0, "300 °C": 94.0, "400 °C": 65.0}, "share_of_the_network's_resistance_in_r²SCAN": {"100 °C": "18%", "400 °C": "21%"}, "sets_the_barrier_in": ["HSE06, relaxed"]}, {"step": "the proton turns on its O", "top": "a saddle", "sites": ["InZn2"], "H_moves_Å": 2.55, "film's_change": {"furthest_move": "Zn by 0.94 Å", "move_over_0.5_Å": "1 Zn and 2 O", "bonds_broken": "1 Zn–O", "bonds_made": "2 Zn–O"}, "hydrogen": [{"nearest_O_Å": 0.967, "next_O_Å": 2.59, "between_those_O_Å": 3.04, "nearest_O's_metals": "Zn at 2.02 Å (4 O), In at 2.20 Å (5 O)", "Bader_charge_e": 0.52}], "atoms_within_3.5_Å_of_the_moving_H_xyz": "H 0.00 0.00 0.00; O -0.49 0.48 0.68; Zn -0.38 2.36 -0.06; Zn 2.46 -0.36 -0.31; In -2.42 -0.56 0.44; O -1.68 -1.26 -1.51; O 1.90 -1.97 0.53; O -0.64 2.08 -1.94; In 0.00 -2.63 1.37; In 0.07 -2.21 -2.38; O 0.29 -0.39 -3.23; O -2.04 -2.30 1.41; O 0.56 -1.36 3.06; Zn -0.33 0.35 3.39; O 2.85 0.70 -1.78; In -1.65 0.38 -3.00; O 3.18 0.45 1.27; O -3.20 1.29 -0.09", "imaginary_wavenumber_cm⁻¹": 138, "over_the_lowest_site_eV": {"r²SCAN": 1.14, "HSE06": 1.2, "DD-PBE0": 1.2, "HISS": 1.27, "HSE06, relaxed": 1.19}, "prefactor_from_r²SCAN's_lowest_site_THz": {"100 °C": 9.7, "200 °C": 10.0, "300 °C": 11.0, "400 °C": 11.0}, "share_of_the_network's_resistance_in_r²SCAN": {"100 °C": "5%", "400 °C": "13%"}}], "long-range_barrier_eV": {"r²SCAN": 1.35, "HSE06": 1.42, "DD-PBE0": 1.44, "HISS": 1.6, "HSE06, relaxed": 1.42}, "its_range_across_methods": {"eV": 0.25, "percent_of_their_mean": 17}, "that_barrier_plus_the_lowest_site's_formation_energy_eV": {"r²SCAN": 0.15, "HSE06": 0.38, "DD-PBE0": 0.82, "HISS": 0.8, "HSE06, relaxed": 0.43}, "level_(+1/−1)_between_the_lowest_forms,_with_H⁻_alone_at_−1,_from_the_conduction_edge_eV": {"r²SCAN": 0.9, "HSE06": 0.71, "DD-PBE0": 0.27, "HISS": 0.36, "HSE06, relaxed": 0.68}, "that_level_with_the_lower_of_H⁻_and_a_hydroxyl_beside_two_trapped_electrons_eV": {"r²SCAN": 0.79, "HSE06": 0.55, "DD-PBE0": 0.12, "HISS": 0.23, "HSE06, relaxed": 0.52}, "methods_agree_on_that_one's_sign": true, "diffusivity": {"100 °C": {"log10_of_D_in_cm²/s": {"r²SCAN": -18.2, "HSE06": -19.1, "DD-PBE0": -19.4, "HISS": -21.1, "HSE06, relaxed": -19.2}, "range_in_decades": 2.9, "log10_of_D_at_the_edge": "the same", "proton's_over_deuteron's_in_r²SCAN": 2.2}, "200 °C": {"log10_of_D_in_cm²/s": {"r²SCAN": -14.7, "HSE06": -15.4, "DD-PBE0": -15.6, "HISS": -16.8, "HSE06, relaxed": -15.5}, "range_in_decades": 2.0, "log10_of_D_at_the_edge": "the same", "proton's_over_deuteron's_in_r²SCAN": 2.0}, "300 °C": {"log10_of_D_in_cm²/s": {"r²SCAN": -12.5, "HSE06": -13.0, "DD-PBE0": -13.2, "HISS": -14.0, "HSE06, relaxed": -13.1}, "range_in_decades": 1.5, "log10_of_D_at_the_edge": "the same", "proton's_over_deuteron's_in_r²SCAN": 1.8}, "400 °C": {"log10_of_D_in_cm²/s": {"r²SCAN": -11.0, "HSE06": -11.3, "DD-PBE0": -11.5, "HISS": -12.1, "HSE06, relaxed": -11.4}, "range_in_decades": 1.1, "log10_of_D_at_the_edge": "the same", "proton's_over_deuteron's_in_r²SCAN": 1.6}}, "Arrhenius_fit_of_D": {"activation_energy_eV": {"r²SCAN": 1.2, "HSE06": 1.3, "DD-PBE0": 1.32, "HISS": 1.5, "HSE06, relaxed": 1.3}, "log10_of_D0_in_cm²/s": {"r²SCAN": -2.0, "HSE06": -1.6, "DD-PBE0": -1.5, "HISS": -0.9, "HSE06, relaxed": -1.6}}, "notes": ["The defect was undone at 72 minima of charge +1, and the film gained under 0.05 eV at each.", "At 1 of the converged sites and tops the run in relaxed HSE06 failed or moved away, so the HSE06 single point stands in, plus the others' mean change on relaxing."], "run_times": ["rough r²SCAN relaxations of a search, in our DFT code, 78 runs (145 atoms): 28 to 419 s each on 4 vCPUs (AMD EPYC, Intel Xeon).", "rough r²SCAN searches for saddles, from guesses or nudged elastic bands, with their descents, in our DFT code, 365 runs (146 atoms): 77 to 3,459 s each on 4 vCPUs (AMD EPYC, Intel Xeon).", "rough r²SCAN nudged elastic bands with twice the images, and their saddles and descents, in our DFT code (146 atoms): 1,553 s on 8 vCPUs (AMD EPYC).", "r²SCAN relaxation and single point, in our DFT code, 7 runs (146 atoms): 131 to 558 s each on 8 vCPUs (AMD EPYC, Intel Xeon).", "single points in HSE06, DD-PBE0, HISS, with the search for lower states, in our DFT code, 20 runs (146 atoms): 35 to 68 s each on one H100.", "HSE06 relaxation and single point, in our DFT code, 4 runs (146 atoms): 349 to 864 s each on 16 vCPUs (AMD EPYC, Intel Xeon).", "the whole cell's rough r²SCAN force constants, by finite differences, in our DFT code, 2 runs (146 atoms): 3,791 to 4,176 s each on 16 vCPUs (Intel Xeon).", "single points in HSE06, DD-PBE0, HISS, with the search for lower states, in our DFT code, 7 runs (146 atoms): 491 to 1,783 s each on 16 vCPUs (AMD EPYC, Intel Xeon).", "the whole cell's rough r²SCAN force constants, by finite differences, in our DFT code, 24 runs (146 atoms): 94 to 150 s each on one H100.", "HSE06 relaxation and single point, in our DFT code, 3 runs (146 atoms): 23 to 37 s each on one H100.", "r²SCAN saddle search and single point, in our DFT code, 20 runs (146 atoms): 133 to 570 s each on 8 vCPUs (AMD EPYC, Intel Xeon).", "HSE06 saddle search and single point, in our DFT code, 5 runs (146 atoms): 450 to 2,054 s each on 16 vCPUs (AMD EPYC, Intel Xeon).", "HSE06 saddle search and single point, in our DFT code, 15 runs (146 atoms): 27 to 44 s each on one H100.", "the molecule H₂ in each method, in our DFT code (2 atoms): 59 s on one H200."]}